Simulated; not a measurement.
{"step": "CH2CO* → CH2* + CO*", "face": "Ni(111)", "about": "Part of a network of reactions for the thermal atomic layer deposition of Ni on itself. The slab was cut from the crystal at rev-vdW-DF2's lattice (a = 3.497 Å), and is 6.1 Å thick, with its lowest 50% of atoms held. It's a magnet in rev-vdW-DF2, with up to 0.7 μB on an atom, and the learned potentials that proposed its structures take no spin. In rev-vdW-DF2's tests of this slab with Cl, CO and an adatom, a finer k-mesh than the energies' moved an energy of adsorption by up to 0.01 eV (0.8%), a wider cell (where the site was the same) by 0.007 eV (0.4%), and more held layers by 0.01 eV (0.6%), where the percentages are of those energies' mean size. r²SCAN+rVV10 makes the clean slab a stronger magnet than rev-vdW-DF2 does (0.81 μB an atom against 0.65), and can stand apart on it: counted from CH₄ and H₂, it puts a C atom 0.48 eV higher, against at most 0.13 on the pure metals without spin.", "method": "Plane-wave PAW DFT in our DFT code. rev-vdW-DF2 made the structures and vibrations, from starts that learned potentials proposed, and r²SCAN+rVV10, optB88-vdW and RPBE are single points on those structures. optB88-vdW is close kin to rev-vdW-DF2, so their agreement shows little, and RPBE has no dispersion, so it binds large fragments too weakly. A star marks what is adsorbed. Each fragment is alone in its cell on a clean face, where a film that grows is crowded and rough. Energies are electronic, with no zero-point energy unless they say so. The slab is Ni64, with its lowest 32 atoms held, in a cell of 0.85 nm² by 22.5 Å, with a dipole correction. Its k-mesh is 2×2 shifted for structures and 3×3 shifted for energies, which are extrapolated from a Gaussian smearing of 0.2 eV. Each energy had a search for lower electronic states. rev-vdW-DF2's also tested for a magnet, and the other methods have spin only where it found one. Wavenumbers are with the slab held still, so by the reduced mass the stretch of a bond to one of its atoms is too low, by up to about half where that atom is much the lighter. Reactants and products are each at their lowest found, and apart, from runs that aren't among those timed here. Free molecules and solids were relaxed in rev-vdW-DF2 too, in cells and meshes of their own, and each method has one cutoff for them and the slab. Atoms count as bonded within 1.22 times the sum of their covalent radii plus 0.1 Å, and hollows of different stacking aren't told apart.", "search": "The learned potential PET-MAD began 18 scans and 40 guesses with the bonds half made, and refined the lowest, which it also tried at 24 other places. Another learned potential climbed from 32 copies of the lowest tops. DFT tried 4 of the lowest paths, and a lower one may exist. Moves between sites and conformers are taken to be faster than the step. One calculator jumped between all these structures, which is the likely cause of any warning on its trajectory's energy.", "known_errors": ["Against 15 barriers of small molecules on Ru, Rh, Ir and NiAl, derived from measurements (three are those of functionals that match molecular beams, one of them RPBE), the mean absolute error was 0.41 eV (46% of the mean size) in rev-vdW-DF2, 0.50 (55%) in r²SCAN+rVV10, 0.35 (39%) in optB88-vdW and 0.16 (18%) in RPBE. On average rev-vdW-DF2 put the 7 from the gas 0.56 eV (77%) too low, the 5 splittings on the surface 0.29 eV (31%) too low and the 3 recombinations 0.28 eV (22%) too high. In rev-vdW-DF2, 29 differences between them of over 0.2 eV (0.87 on average) were 58% off, and 86% had the right sign. So rev-vdW-DF2 missed our pass mark (0.2 eV and 25%, with differences under 50% off and 85% right in sign). RPBE met it. Trends between faces are barely tested. No measured case had a halogen, a precursor or a large ligand, or was on Mo or a silicide.", "A random 162 steps were searched again on PET-MAD alone, about three times as hard and from another seed. In rev-vdW-DF2 its top was over 0.1 eV lower (about 14% of a typical barrier) in 24, and that much higher in 11. Only 10 of the lower ones were converged saddles that lead to the products, and those were at most 0.5 eV lower.", "As a test of the program alone, VASP made r²SCAN+rVV10 single points on the same structures for 1099 steps of smaller fragments without spin. Its barriers differed from our DFT code's by a mean 0.004 eV (0.6% of their mean size), and by at most 0.03."], "outcome": "The top is a saddle that was converged on DFT's forces, with a negative curvature along its mode. DFT relaxations from its two sides gave the structures before and after it. Those could stop at 0.05 eV/Å, so either may be a shelf and no true minimum.", "top_above_the_reactants_eV": {"rev-vdW-DF2": 0.31, "r²SCAN+rVV10": 0.43, "optB88-vdW": 0.35, "RPBE": 0.26, "range": "0.17 eV, 50% of their mean size (0.12 eV without RPBE)"}, "top_above_the_free_molecule_eV": {"rev-vdW-DF2": -1.09, "r²SCAN+rVV10": -1.22, "optB88-vdW": -0.98, "RPBE": -0.14, "range": "1.08 eV, 126% of their mean size (0.24 eV without RPBE)", "signs": "agree"}, "reaction_energy_eV": {"rev-vdW-DF2": -0.88, "r²SCAN+rVV10": -0.68, "optB88-vdW": -0.85, "RPBE": -0.93, "range": "0.25 eV, 30% of their mean size (0.20 eV without RPBE)", "signs": "agree"}, "rates": {"about": "By transition-state theory, at kT/h over the highest in free energy of the top and the two sides, with no tunnelling, diffusion or count of equivalent paths. Where two fragments meet, a constant is per site, and is to be multiplied by both coverages. The adsorbate's atoms vibrate harmonically on a rigid slab, with imaginary modes and those under 50 cm⁻¹ raised to that, which understates the entropy of what is loosely bound.", "°C": [200, 300, 400], "forward": {"rev-vdW-DF2_zero_point_change_to_the_top_eV": -0.08, "rev-vdW-DF2_prefactor_over_the_top_at_300_°C_per_s": "1.3e+13", "log10_rate_constant_per_s": {"rev-vdW-DF2": [10.5, 11.0, 11.4], "r²SCAN+rVV10": [9.3, 10.0, 10.5], "optB88-vdW": [10.2, 10.7, 11.1], "RPBE": [11.1, 11.5, 11.8], "range": [1.8, 1.5, 1.3], "range_without_RPBE": [1.2, 1.0, 0.9]}}, "backward": {"rev-vdW-DF2_zero_point_change_to_the_top_eV": 0.02, "rev-vdW-DF2_prefactor_over_the_top_at_300_°C_per_s": "6.2e+12", "log10_rate_constant_per_s": {"rev-vdW-DF2": [-0.1, 2.2, 3.8], "r²SCAN+rVV10": [0.7, 2.8, 4.3], "optB88-vdW": [-0.2, 2.1, 3.7], "RPBE": [-0.1, 2.2, 3.7], "range": [0.9, 0.7, 0.6], "range_without_RPBE": [0.9, 0.7, 0.6]}}, "from_the_gas": {"about": "Of an ideal gas that is trapped at every collision, and then either leaves or takes this step, on 15 sites a nm².", "collisions_per_site_and_s_at_10_Pa": [12000.0, 11000.0, 10000.0], "log10_chance_per_collision": {"rev-vdW-DF2": [0.0, 0.0, 0.0], "r²SCAN+rVV10": [0.0, 0.0, 0.0], "optB88-vdW": [0.0, 0.0, 0.0], "RPBE": [-2.6, -2.8, -2.9], "range": [2.6, 2.8, 2.9], "range_without_RPBE": [0.0, 0.0, 0.0]}}}, "in_rev-vdW-DF2": {"apart": {"CH2CO*": "C to 2 Ni; C to 3 Ni; O to 1 Ni", "CH2*": "C to 3 Ni; H to 1 Ni", "CO*": "C to 3 Ni"}, "along_the_path": {"before": {"eV_against_the_top_on_the_structures_mesh": -0.3, "parting_C1–C4_Å": 1.44, "bonded": "C to 1 Ni; C to 3 Ni; O to 1 Ni"}, "top": {"eV_against_the_top_on_the_structures_mesh": 0.0, "parting_C1–C4_Å": 1.73, "bonded": "C to 3 Ni; H to 1 Ni; C to 2 Ni"}, "after": {"eV_against_the_top_on_the_structures_mesh": -1.05, "parting_C1–C4_Å": 2.84, "bonded": "C to 3 Ni (×2); H to 1 Ni"}}, "at_the_top": {"bonds_to_the_slab_Å": {"C1–Ni(s)": [2.0, 2.04, 2.09], "H3–Ni(s)": [1.83], "C4–Ni(s)": [1.89, 1.99]}, "own_bonds_Å": {"C1–H2": 1.1, "C1–H3": 1.14, "C1–C4": 1.73, "C4–O5": 1.2}, "bader_charge_e": -0.57, "bader_charges_e": {"C1": -0.41, "H2": 0.1, "H3": 0.05, "C4": 0.73, "O5": -1.04}, "work_function_eV": {"clean": 5.33, "with_it": 5.35}, "d_band_centre_of_the_bonded_atoms_when_clean_eV": -1.46, "moment_of_the_cell_μB": {"clean": 41.45, "with_it": 39.93}, "largest_move_of_a_slab_atom_Å": 0.11, "wavenumbers_cm-1": "407i 91 149 239 283 304 442 502 538 789 904 1334 1666 2527 2962", "structure_Å": "C1 0.00 0.00 1.47; H2 0.36 0.62 2.31; H3 0.20 -1.08 1.80; C4 -1.72 -0.11 1.58; O5 -2.30 -0.02 2.63; Ni(s) 1.34 0.80 0.08; Ni(s) 0.21 -1.40 0.00; Ni(s) -1.13 0.85 0.05; Ni(s) -2.33 -1.30 0.11"}}, "notes": ["No barrier was sought between the gas and its adsorbed state."], "run_times": ["a search for a fragment's poses with the learned potential PET-MAD (69 atoms): 278 s on 16 vCPUs (AMD EPYC).", "a search for a step's saddles with the learned potential PET-MAD (69 atoms): 1,012 s on 16 vCPUs (AMD EPYC).", "rev-vdW-DF2 search for a saddle and its ends in our DFT code, with the learned potential PET-MAD choosing the steps, 2 runs (69 atoms): 680 to 1,737 s each on 16 vCPUs (Intel Xeon).", "rev-vdW-DF2 relaxation of a slab in our DFT code (64 atoms): 78 s on 16 vCPUs (AMD EPYC).", "rev-vdW-DF2 single point on a slab in our DFT code, with a search for lower electronic states, 3 runs (64 to 69 atoms): 145 to 330 s each on 16 vCPUs (AMD EPYC, Intel Xeon).", "r²SCAN+rVV10 single point on a slab in our DFT code, with a search for lower electronic states, 2 runs (64 to 69 atoms): 542 to 550 s each on 16 vCPUs (AMD EPYC, Intel Xeon).", "optB88-vdW single point on a slab in our DFT code, with a search for lower electronic states, 2 runs (64 to 69 atoms): 158 to 187 s each on 16 vCPUs (AMD EPYC).", "RPBE single point on a slab in our DFT code, with a search for lower electronic states, 2 runs (64 to 69 atoms): 156 to 316 s each on 16 vCPUs (Intel Xeon).", "searches for saddles and their ends with a learned potential, and not DFT (69 atoms): 17 s on one shared H100.", "rev-vdW-DF2 force constants of an adsorbate by finite differences in our DFT code (69 atoms): 647 s on 16 vCPUs (AMD EPYC)."]}